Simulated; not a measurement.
{"formula": "BaSm2PtO5", "space_group": "P4/mbm", "property": "point defect", "of": {"defect": "Pm on Sm's site"}, "method": {"name": "r²SCAN supercell at one k-point, searched from several starting structures in PBEsol, corrected for its size, and set against HSE06's band edges, with the 4f electrons of Pm held in the core, as many as Pm³⁺ has", "program": "VASP 6.6.1, with our DFT code for the band edges and the permittivity, and pydefect 0.10.1 for the correction", "known_error": "This sort of defect wasn't checked systematically, but donors' levels deeper than 0.1 eV were 0.4 eV from measured ones on average, and anion vacancies' 0.6 eV; any level at which the 4f shell of Pm gains or loses an electron is missing, and so is any charge that needs one; formation energies were 0.5 eV off for Schottky and Frenkel pairs, nearly all in halides, and a like calculation of neutral oxygen vacancies was 0.8 eV off."}, "notes": ["Charges from +2 to −4 were calculated, in a supercell of 72 atoms whose images lie 11.1 Å apart. There, at one mean-value k-point, away from Γ, VASP relaxed 26 defect structures with PBEsol, and then, with r²SCAN, the best at each charge that the defect held. A relaxation stops, often at its first step in the second functional, once it is predicted to gain under 4 meV more in the first or 8 meV in the second, and that gain is counted. One that runs out of steps may have up to 50 meV left. The size correction (after Kumagai and Oba) uses a static permittivity of 23 to 24 by axis.", "The 4f electrons of Pm are held in the core, so any band edge, level or trapping that they would bring is left out.", "An electron that might trap itself beside it wasn't sought. Only the nearest neighbours are listed, so longer bonds may be left out. In such a compound of Pt, HSE06's gap may be too wide as well as too narrow, and the levels' depths err with it. The edges' error also passes into the formation energies of charged states, and of those with a shallow or localised carrier.", "The remaining notes are on the crystal's structure and ground state.", "Sm is calculated as trivalent, with its 4f electrons held in the core, so their moment and levels are left out. Its PAW file is pslibrary's, regenerated with an added f projector that was set by agreement with VASP.", "Sm's empty 4f level may really lie below the conduction band, and narrow the gap.", "The gap in r²SCAN is usually too narrow, unless a real 4f level lies inside it.", "With spin–orbit coupling a gap in r²SCAN is usually too narrow, so it needn't be nearer the real one than the gap without.", "The ground state's values with spin–orbit coupling are our DFT code's without it, plus the changes that VASP finds in r²SCAN, since our DFT code can't add it with our PAW files that hold 4f electrons in the core."], "caution": "Some of these results are doubtful; see the notes after them.", "structure": {"cell": {"a": 6.683, "c": 5.915}, "sites": [["Ba", "2a", 0, 0, 0], ["Sm", "4h", 0.1734, 0.6734, 0.5], ["Pt", "2d", 0, 0.5, 0], ["O", "2b", 0, 0, 0.5], ["O", "8k", 0.3603, 0.8603, 0.256]], "relaxed_in": "r²SCAN", "starting_structure": "a measured one from the Crystallography Open Database"}, "values": {"host_band_gap_eV": 3.9, "stable_charges": [0], "further_charges_may_be_stable": true, "transition_levels": [], "formation_energy_with_fermi_level_at_valence_band_top_eV": {"0": -0.08}, "formation_energy_with_fermi_level_in_mid_gap_eV": -0.08, "growth_for_these_energies": {"favours_the_defect": "most", "chemical_potentials_from_elements_at_0_K_eV": {"Pm": -6.33, "Sm": -6.44}, "in_equilibrium_with": ["solid BaPm₂PtO₅ (structure by analogy)"]}}, "ground_state": {"method": "r²SCAN", "program": "our DFT code", "energy_above_hull_meV_per_atom": 0, "magnetic_order_without_4f_moments": "none"}, "notes_on_the_results": {"notes": ["Aligned by the mean electrostatic potential, HSE06's valence-band top lies 0.82 eV below r²SCAN's, and its conduction-band bottom 0.17 eV above r²SCAN's, whose gap is 2.91 eV with the supercell's settings. These values leave out spin–orbit coupling, which narrows the ground state's gap by 0.14 eV. The 4f electrons of Sm are held in the core, so any band edge, level or trapping that they would bring is left out. Unless it is said below, a deep level stays put while those edges move, so its depth changes by that edge's shift.", "At a charge of 0, it has 8 O at 2.29 to 2.56 Å, where Sm had 8 O at 2.28 to 2.55 Å. At a charge of −2, it has 8 O at 2.25 to 2.60 Å, where Sm had 8 O at 2.28 to 2.55 Å. At a charge of −4, it has 8 O at 2.28 to 2.66 Å, where Sm had 8 O at 2.28 to 2.55 Å. At a charge of +1 the defect has the localised hole. 58% of its orbital is on one Pt, with 32% in all on two O nearby. The Pt's 4 bonds to O, of 2.01 Å, shorten by between 0.01 and 0.09 Å.", "The following capture's numbers are only for information, and aren't settled, since the energy of one of its two charges isn't. At a charge of +1 the defect can capture an electron from the conduction-band bottom, which frees 3.47 eV. The atoms then move, by 2.1 amu^½ Å in mass-weighted distance, and give 0.75 eV to phonons, so the emission peaks at 2.72 eV. Of that relaxation, 0.28 eV is the correction for the cell's size, mostly for the ions' polarisation beyond it. The motion and its forces are only those within the cell. By the forces that set off that motion, the phonons' mean energy is 72 meV, and so the Huang–Rhys factor is 10. That makes the band 0.55 eV wide at half its height in the cold, and 0.58 eV at 300 K. The two states' parabolas cross 2.5 eV up, which is the classical barrier to capture without light. Any error in HSE06's gap passes into these energies.", "At a charge of −2, but for the move of the conduction-band bottom to HSE06's, electrons are bound hardly more deeply than in the perfect crystal, if at all, and may lie on the host. So that charge isn't counted. At a charge of −4, but for the move of the conduction-band bottom to HSE06's, electrons are bound hardly more deeply than in the perfect crystal, if at all, and may lie on the host. So that charge isn't counted. A hole traps itself beside it by 0.43 eV, and in the perfect crystal by 0.41 eV, so the defect hardly binds it, and the energy and levels at a charge of +1 aren't counted. Whether a charge more negative than 0 is stable isn't known, since that turns on an energy that this method can't give.", "These numbers aren't settled, and are only for information. With the Fermi level at the valence-band top, the formation energy came out at −0.51 eV at a charge of +1, 3.57 eV at −1, 7.15 eV at −2, 10.92 eV at −3 and 14.62 eV at −4. A localised carrier's energy is from an orbital of the distorted cell without it, and moves with its band edge from r²SCAN to HSE06. Counted from the valence-band top, the runs put the level (+1/0) at 0.43 eV, the level (0/−2) at 3.61 eV and the level (−2/−4) at 3.74 eV.", "O₂ is taken as no richer than at 1000 K and 1 bar, and all else is at 0 K. When neutral it costs about nothing, so it mixes freely with the host.", "The remaining notes are on the crystal's structure and ground state.", "The ground state's band edges weren't searched for again with spin–orbit coupling, so its gap with that may be too wide."]}, "run_times": {"this_property": ["Our DFT code, r²SCAN single point (18 atoms, 36 k-points): 8 s on 4 vCPUs (AMD EPYC).", "Our DFT code, HSE06 single point with band energies (18 atoms, 36 k-points, bands at 3 k-points): 2.1 min on 16 vCPUs (AMD EPYC).", "Our DFT code, r²SCAN single point with band energies (18 atoms, 5×5×5 k-mesh, bands at 4 k-points): 15 s on 4 vCPUs (AMD EPYC).", "Our DFT code, r²SCAN DFPT Γ-point phonons, permittivity and Born charges with their ground state (18 atoms, 36 k-points, 128-point k-mesh for the field's response in a reduced basis): 4.1 min on 16 vCPUs (AMD EPYC).", "pydefect, finite-size charge corrections, 33 runs: 2 to 4 s each on 4 vCPUs, summing to 82 s.", "Its runs, timed or not, include those on the perfect crystal, and any on an element, but not those behind its hull of competing phases."]}}